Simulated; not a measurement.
{"formula": "CeB12H12", "space_group": "P31c", "property": "effective masses", "method": {"name": "r²SCAN without spin–orbit coupling or phonons, as the bare bands' conductivity masses, averaged over each edge's carriers at 300 K", "program": "The DFT code and BoltzTraP2 26.3.1"}, "notes": ["A carrier's mass is the harmonic mean over directions.", "The distance to the next band is the least at one k-point, among the states within 0.1 eV of the edge.", "The masses are averaged over magnetic domains.", "A density-of-states mass is that of one band with both spins which would hold as many carriers.", "The moments are held in their order, which a real crystal may have lost at 300 K. Another order, even of nearly the same energy, can halve or double a heavy mass.", "Coordinates of k are in the reciprocal axes of the conventional cell.", "The remaining notes are on the crystal's structure and ground state.", "r²SCAN leaves the 4f electron of trivalent Ce at the Fermi level, which can make an insulator a metal. A partly filled 4f shell has several states in r²SCAN, and a calculation can end in one that is up to 0.1 eV per atom above the lowest.", "Beside the open 4f shell of trivalent Ce, Eu or Yb, the gap in r²SCAN usually opens at the 4f levels, and was 4 to 8 times too narrow in our tests on five oxides.", "r²SCAN can choose the wrong magnetic order, or give one to a crystal that really has none."], "caution": "Some of these results are doubtful; see the notes after them.", "structure": {"cell": {"a": 7.023, "c": 11.398}, "sites": [["Ce", "2b", "1/3", "2/3", -0.0029], ["B", "6c", 0.0716, 0.4713, 0.3422], ["B", "6c", 0.136, 0.7323, 0.3982], ["B", "6c", 0.1718, 0.5445, 0.487], ["B", "6c", 0.2127, 0.7083, 0.2528], ["H", "6c", -0.0024, 0.7786, 0.4205], ["H", "6c", 0.0613, 0.458, 0.5721], ["H", "6c", 0.1134, 0.447, 0.8174], ["H", "6c", 0.1261, 0.7395, 0.1697]], "relaxed_in": "r²SCAN", "starting_structure": "a guess, made by putting other elements into another crystal's structure, and relaxing or resizing it with learned potentials"}, "values": {"electron_mass_mₑ": 4.9, "electron_masses_by_direction_mₑ": {"in the ab plane": 3.8, "along c": 10}, "electron_density_of_states_mass_mₑ": 5.3, "effective_density_of_conduction_states_at_300_K_per_cm3": 3.1e+20, "conduction_bottom_at": "near k = (0.16, 0.06, 0.2)", "distance_to_the_next_conduction_band_of_its_spin_eV": 0.0, "distance_to_the_conduction_bottom_of_the_other_spin_eV": 0.23, "hole_mass_mₑ": 26, "hole_masses_by_direction_mₑ": {"in the ab plane": 37, "along c": 17}, "hole_density_of_states_mass_mₑ": 13, "effective_density_of_valence_states_at_300_K_per_cm3": 1.2e+21, "valence_top_at": "M", "distance_to_the_next_valence_band_of_its_spin_eV": 0.0, "distance_to_the_valence_top_of_the_other_spin_eV": "over 3"}, "ground_state": {"method": "r²SCAN", "program": "dft", "energy_above_hull_meV_per_atom": 0, "magnetic_order": "ferromagnetic", "kind_of_order_is_decided_in_this_method": false}, "notes_on_the_results": {"notes": ["Holes, whose edge lies at M: 37.1 mₑ in the ab plane and 16.8 along c, with a harmonic mean of 26.4. Their density-of-states mass, that of one band with both spins which would hold as many carriers as all their valleys do, is 12.9 mₑ. At the edge's own wavevector, the next band of its spin lies 0.05 eV lower. Among the states within 0.1 eV of the edge, that vertical distance falls to zero. The other spin's edge lies about 5.78 eV lower.", "The gap of these bands, 0.16 eV, is well under HSE06's, 1.09, so their edges may be other states than the real ones, or have other shapes.", "The conduction band may be cerium's 4f, which r²SCAN misplaces.", "The remaining notes are on the crystal's structure and ground state.", "The magnetic order is undecided, since an order that lay near or below parallel spins in rougher runs has no final run on this structure.", "A distortion to a lower symmetry shifts atoms by up to 0.04 Å, which is averaged out in the structure that is given."], "on_the_method": {"known_error": "We have no test on magnets or on bands as narrow as its electrons' and holes', whose masses depend strongly on the functional, and whose real carriers often hop as small polarons."}}, "run_times": {"this_property": ["r²SCAN single point with band energies, 6 runs (50 atoms, 96 k-points, spin-polarised): from 96 s (bands at 268 k-points) to 7.7 min (bands at 320 k-points) on 16 vCPUs, summing to 22 min.", "BoltzTraP2, band interpolation and Boltzmann transport (50 atoms, 14 bands, 581 irreducible k-points): 7 s on 4 vCPUs (Intel Xeon).", "Together these used 5.8 vCPU-hours."]}}